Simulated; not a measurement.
{"formula": "RhP3O9", "space_group": "Cc", "property": "relaxed structure and formation energy", "method": {"name": "r²SCAN", "program": "dft", "known_error": "On oxides and halides in our tests, it missed measured formation enthalpies by 0.07 eV per atom and volumes by 1% on average. Its competing phases and elements may have used one too. Put on one zero, their energies agreed within 0.13 meV per atom in nine of ten, but about one magnetic run in fifty ended in another state."}, "notes": ["A learned potential took the relaxation's first steps, and DFT finished it. No distortion of lower symmetry was looked for, except any that an order of spins or orbitals brings, so the crystal may be unstable against one.", "The hull is built from a list of measured and predicted phases of these elements, in the same method. Most of those were relaxed by a learned potential and then loosely by DFT, which in a few left the potential's cell as it was.", "In our tests the cohesive energies of 22 transition metals missed by 0.4 eV per atom on average, and a compound carries its elements' errors in proportion.", "A label such as Rh1 counts that element's sites, in the structure's order.", "The formation energy is relative to fcc Rh, black P (measured enthalpies usually start from red P or else from white P, which lies higher) and O₂ molecules.", "A real form can lie above another if it is made at high pressure or temperature. DFT can also misrank two forms, as r²SCAN puts rutile above anatase, and hcp Co above bcc.", "In our tests on compounds of Rh, Ir, Pd, Pt or Au with oxygen or a halogen, the gap in r²SCAN was typically 30 to 50% narrower than HSE06's, which may itself be too wide."], "structure": {"cell": {"a": 13.063, "b": 19.136, "c": 9.342, "beta": 127.12}, "sites": [["Rh", "4a", 0, 0.08, 0], ["Rh", "4a", 0.0024, 0.4115, 0.0044], ["Rh", "4a", 0.479, 0.2559, 0.9684], ["P", "4a", 0.1233, 0.1961, 0.3012], ["P", "4a", 0.1265, 0.1358, 0.807], ["P", "4a", 0.1443, 0.4746, 0.8383], ["P", "4a", 0.2239, 0.3541, 0.7118], ["P", "4a", 0.2501, 0.314, 0.2545], ["P", "4a", 0.266, 0.0184, 0.7743], ["P", "4a", 0.3484, 0.1379, 0.6565], ["P", "4a", 0.3523, 0.1966, 0.1569], ["P", "4a", 0.3681, 0.4679, 0.685], ["O", "4a", 0.0058, 0.2081, 0.2904], ["O", "4a", 0.0179, 0.1126, 0.8086], ["O", "4a", 0.041, 0.4691, 0.8609], ["O", "4a", 0.0919, 0.1669, 0.6368], ["O", "4a", 0.0973, 0.1672, 0.1333], ["O", "4a", 0.1284, 0.309, 0.5572], ["O", "4a", 0.135, 0.4658, 0.2282], ["O", "4a", 0.1352, 0.3365, 0.0726], ["O", "4a", 0.1504, 0.4031, 0.7589], ["O", "4a", 0.1599, 0.0202, 0.1137], ["O", "4a", 0.2097, 0.2637, 0.3504], ["O", "4a", 0.2162, 0.1448, 0.4625], ["O", "4a", 0.2197, 0.0726, 0.8532], ["O", "4a", 0.2174, 0.189, 0.9661], ["O", "4a", 0.2724, 0.4042, 0.6271], ["O", "4a", 0.2815, 0.477, 0.029], ["O", "4a", 0.3331, 0.0622, 0.7078], ["O", "4a", 0.3354, 0.2681, 0.2246], ["O", "4a", 0.3329, 0.3228, 0.8856], ["O", "4a", 0.3351, 0.3673, 0.392], ["O", "4a", 0.3517, 0.1883, 0.7812], ["O", "4a", 0.3683, 0.019, 0.4429], ["O", "4a", 0.3666, 0.1384, 0.274], ["O", "4a", 0.3999, 0.4943, 0.8583], ["O", "4a", 0.4592, 0.1414, 0.6487], ["O", "4a", 0.4594, 0.2076, 0.1436], ["O", "4a", 0.4822, 0.4492, 0.6916]], "relaxed_in": "r²SCAN", "before_relaxation": {"source": "a calculated one from the Materials Project", "space_group": "Cc", "cell": {"a": 13.26, "b": 19.376, "c": 9.498, "beta": 127.09}, "sites": [["Rh", "4a", 0, 0.0806, 0], ["Rh", "4a", 0.0022, 0.4122, 0.0039], ["Rh", "4a", 0.4808, 0.255, 0.971], ["P", "4a", 0.1249, 0.1966, 0.304], ["P", "4a", 0.1273, 0.1358, 0.8085], ["P", "4a", 0.1446, 0.4741, 0.8382], ["P", "4a", 0.2261, 0.3542, 0.715], ["P", "4a", 0.2498, 0.3138, 0.2534], ["P", "4a", 0.2643, 0.0185, 0.7714], ["P", "4a", 0.3488, 0.1374, 0.6569], ["P", "4a", 0.3527, 0.1964, 0.1576], ["P", "4a", 0.3676, 0.4679, 0.6836], ["O", "4a", 0.0088, 0.2097, 0.2944], ["O", "4a", 0.0195, 0.113, 0.8106], ["O", "4a", 0.0417, 0.4684, 0.86], ["O", "4a", 0.0928, 0.1681, 0.6409], ["O", "4a", 0.0978, 0.1668, 0.1375], ["O", "4a", 0.1301, 0.31, 0.5606], ["O", "4a", 0.1337, 0.4673, 0.2259], ["O", "4a", 0.1349, 0.337, 0.0746], ["O", "4a", 0.1545, 0.4022, 0.7654], ["O", "4a", 0.1592, 0.0205, 0.1134], ["O", "4a", 0.211, 0.2635, 0.3498], ["O", "4a", 0.2173, 0.1464, 0.4657], ["O", "4a", 0.2179, 0.0723, 0.8494], ["O", "4a", 0.2191, 0.1872, 0.969], ["O", "4a", 0.273, 0.4046, 0.63], ["O", "4a", 0.2809, 0.4783, 0.0267], ["O", "4a", 0.3291, 0.062, 0.7024], ["O", "4a", 0.3323, 0.2682, 0.2189], ["O", "4a", 0.335, 0.3224, 0.8859], ["O", "4a", 0.3355, 0.3663, 0.3909], ["O", "4a", 0.3552, 0.187, 0.784], ["O", "4a", 0.3674, 0.0179, 0.4393], ["O", "4a", 0.3684, 0.1394, 0.2766], ["O", "4a", 0.4002, 0.4955, 0.855], ["O", "4a", 0.4586, 0.1394, 0.6486], ["O", "4a", 0.459, 0.2075, 0.1443], ["O", "4a", 0.4804, 0.4486, 0.6893]]}}, "values": {"formation_energy_eV_per_atom": -1.999, "energy_above_hull_meV_per_atom": 8, "cohesive_energy_eV_per_atom": 5.17, "band_gap_eV": 2.39, "gap_is_direct": true, "least_direct_gap_eV": 2.39, "density_g_per_cm3": 3.64, "volume_Å3_per_atom": 11.94, "magnetic_order": "none", "dimensions_of_bonding": 3, "is_polar": true, "nearest_neighbours_Å": {"P–O": 1.48, "Rh–O": 1.99}, "neighbours": {"Rh1, Rh2 and Rh3": "6 O at 1.99 to 2.04 Å [RhO₆ octahedron, angles 85 to 95°]", "P1, P2, P3, P4, P5, P6, P7, P8 and P9": "4 O at 1.48 to 1.60 Å", "O1, O2, O3, O4, O5, O6, O7, O8, O10, O19, O20, O21, O22, O23, O24, O25, O26 and O27": "1 P at 1.48 to 1.50 Å and 1 Rh at 1.99 to 2.04 Å (P–O–Rh 128 to 148°)", "O9, O11, O12, O13, O14, O15, O16, O17 and O18": "2 P at 1.57 to 1.60 Å (138 to 149° apart)"}, "lowest_mixture_of_other_formulas": [{"formula": "P2O5", "space_group": "Pnma", "share_of_atoms": 0.538, "formation_energy_eV_per_atom": -2.118, "structure_is_from": "the Materials Project"}, {"formula": "RhPO4", "space_group": "Imma", "share_of_atoms": 0.462, "formation_energy_eV_per_atom": -1.72, "structure_is_from": "the Materials Project"}], "energy_above_that_mixture_meV_per_atom": -65}, "notes_on_the_results": {"notes": ["Through its 6 O, each Rh shares corners with 6 P. Through its 4 O, each P shares corners with 2 Rh and 2 P (P–O–P 138 to 149°).", "The crystal lies 8 meV per atom above another structure of this formula, one built by analogy with a form of IrP₃O₉, in space group P-1. That structure has a formation energy of −2.007 eV per atom and 13.9 Å³ per atom, and is listed with 26 atoms in its primitive cell. On its own mesh of k-points, that structure's gap is 2.5 eV in r²SCAN.", "The relaxed crystal is itself among the listed phases, one from the Materials Project, and the Materials Project or the COD lists a sample in its space group.", "No moments survive from a start with parallel spins.", "The band gap is direct, at the zone-boundary point k = (0, 1, 0). Here k is in the reciprocal axes of the conventional cell."]}, "run_times": {"relaxation_and_ground_state": ["The learned potential PET-MAD, first guess at the structure, which DFT may not use (78 atoms): 36 s on 4 vCPUs (Intel Xeon).", "r²SCAN single point, 2 runs (78 atoms): 48 s (12 k-points, spin-polarised) and 54 s (45 k-points) on 16 vCPUs (AMD EPYC).", "r²SCAN relaxation (78 atoms, 12 k-points, 6 steps): 56 s on 16 vCPUs (AMD EPYC).", "r²SCAN single point with band energies, 2 runs (78 atoms, 12 k-points): 73 s (bands at 25 k-points) and 1.7 min (bands at 50 k-points) on 16 vCPUs (AMD EPYC).", "Together these used 91 vCPU-minutes."]}}